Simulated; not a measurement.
{"formula": "Sn3GeTe4", "space_group": "R3m", "property": "electric field gradients and quadrupole couplings", "method": {"name": "r²SCAN+rVV10", "program": "dft", "known_error": "In our tests on 74 crystals, 83 quadrupole couplings of various elements lay typically 10% from the measured ones, and within 25% four times in five, though small ones can be far off."}, "notes": ["The gradients are for atoms at rest. Vzz is the tensor's principal value of largest size. A coupling is the size of eQVzz/h, for the isotope's tabulated quadrupole moment Q (Stone, IAEA, INDC(NDS)-0833, 2021). A site's number counts its element's sites in the structure's order.", "Spin–orbit coupling is left out, which can move the gradients at and beside Sn and Te. In our tests it moved some heavy elements' by next to nothing, and Bi's in Bi₂Se₃ by over half.", "The remaining notes are on the crystal's structure and ground state.", "The ground state's two gaps alone don't show whether spin–orbit coupling has inverted the bands.", "With spin–orbit coupling a gap in r²SCAN+rVV10 is usually too narrow, unless the bands are inverted, so it needn't be nearer the real one than the gap without."], "caution": "The crystal's structure or ground state is in some doubt; see the notes after the results.", "values": {"sites": {"Sn": {"Vzz_1e21_V_per_m2": -0.96, "asymmetry": 0.42}, "Ge": {"Vzz_1e21_V_per_m2": -2.49, "asymmetry": 0.0, "Vzz_axis": "along c", "isotope": "73Ge", "quadrupole_coupling_size_MHz": 11.8, "highest_NQR_line_MHz": 1.97}, "Te1": {"Vzz_1e21_V_per_m2": 0.4, "asymmetry": 0.0}, "Te2": {"Vzz_1e21_V_per_m2": 6.08, "asymmetry": 0.24}}}, "structure": {"cell": {"a": 8.819, "c": 11.111}, "sites": [["Sn", "9b", 0.1669, 0.8331, 0], ["Ge", "3a", 0, 0, 0.6442], ["Te", "3a", 0, 0, 0.1822], ["Te", "9b", 0.1613, 0.8387, 0.518]], "relaxed_in": "r²SCAN+rVV10", "starting_structure": "an ordered model of a disordered alloy, made by putting other elements into a structure from the Materials Project or the Crystallography Open Database and relaxing it with the learned potential PET-OMat"}, "ground_state": {"method": "r²SCAN+rVV10", "program": "dft", "energy_above_hull_meV_per_atom": 19, "magnetic_order": "none"}, "notes_on_the_results": {"notes": ["By Löwdin's projections, Ge's p orbital along the axis of Vzz holds 0.78 electrons, and the two across it 0.69 each on average. These counts move charge from anions to cations, so they compare only between sites with like neighbours, and to about 0.03 electron. In our tests an imbalance of under 0.2 electron followed the gradient poorly.", "The remaining notes are on the crystal's structure and ground state.", "In r²SCAN+rVV10, a gap as narrow as this crystal's is often half the real one, or less."]}, "run_times": {"this_property": ["r²SCAN+rVV10 single point with electric field gradients (8 atoms, 175 k-points): 14 s on 4 vCPUs (AMD EPYC).", "r²SCAN+rVV10 single point (8 atoms, 175 k-points): 19 s on 4 vCPUs (AMD EPYC).", "Together these used 2.2 vCPU-minutes."]}}